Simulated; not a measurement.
{"property": "formation energy and charge levels of a defect in a 2D semiconductor or insulator", "host": "monolayer MoS₂ (2H) under 4% biaxial tension", "formula": "MoS2", "defect": "an adatom of Ti", "symbol": "Ti_ad", "series": ["Adatoms on monolayer MoS₂ under 4% biaxial tension, with what is put in changing", "Ti_ad in monolayer MoS₂, with the biaxial strain changing"], "method": "Plane-wave PAW DFT in our DFT code, on a free-standing monolayer that repeats only in its plane, with no symmetry and no vibrations. r²SCAN+rVV10 made 129 rough relaxations in a cell of 48 sites at one k-point, from different sites, remade bonds, random moves and net spins, and from the lowest neutral shapes among 120 relaxations in the learned potential PET-MAD and in another. r²SCAN+rVV10 relaxed the lowest few at each charge in the main cell of 108 sites at Γ, and HSE06, which has no dispersion here, relaxed the lowest few of those, and each charge's shape at the next. r²SCAN+rVV10 also tried HSE06's lowest. rev-vdW-DF2 relaxed only r²SCAN+rVV10's lowest, or failing that HSE06's. Each of these three functionals has its own lattice, which is strained and held. Forces were brought under 0.025 eV/Å. The charges from −2 to +2 were tried. The screened hybrid is a single point on HSE06's structure. It is r²SCAN with a share of exact exchange that follows the sheet's calculated screening, from 5% at short range to 100% at long range. Spin–orbit coupling is only in the values that name it, which are single points with any moment along the normal. Each listed charge's lowest state in the main cell was tested by our DFT code's search for lower electronic states. A charged cell is corrected to a lone defect by our own form of the dielectric-slab correction (after Komsa and others, Phys. Rev. X 4, 031044), with r²SCAN+rVV10's static polarisabilities and the far atoms' potentials.", "lab_check_and_known_error": "This kind missed its lab check for levels, sites and ionisation energies, and passed it for the type of doping. The levels were measured by tunnelling in Mo and W dichalcogenides on substrates, while these sheets are free, and are themselves uncertain by 0.1 to 0.35 eV. With spin–orbit shifts added, HSE06's one-electron levels missed 21 measured depths by 0.30 eV on average (14% of the gap, against a mark of 10%), mostly by being shallower, and ordered 87% of clearly different pairs rightly. Its charge transition levels missed 12 by 0.29 eV (15%), the screened hybrid's by 0.27 (14%), and both ordered only 55% rightly. HSE06 had the measured type of doping in 24 of 26 cases, and the site, shape or spin in 10 of 14, some of them measured on thicker crystals, and two hosts' ionisation energies missed by 3% on average. Before doubtful measurements were set aside those were 25 of 29, 10 of 15 and, for three hosts, 6%. No formation energy was checked against a measurement. In r²SCAN+rVV10, and mostly in Mo and W dichalcogenides, a cell about twice as large moved formation energies and levels by 0.02 eV on average (under 1% of the mean energy or gap), though a shallow carrier's can move by 0.2. In that functional VASP repeated 49 formation energies to 0.02 eV on average (0.7% of their mean size), and 99 levels to under 0.01 eV (0.3% of the gap). In 59 cases from across this kind, a search with three times the starts found an HSE06 state that was over 0.1 eV lower (4% of a typical gap) at 10 of 195 charges, by up to 0.85 eV, though at none in a Mo or W dichalcogenide.", "definitions": "A defect counts as named while its guests stay near their sites and no other atom leaves its own by most of a bond. Other defects of the same atoms, such as swaps, weren't searched in full. Charge transition levels are thermodynamic, between the lowest shapes and spins found at each charge, and include the weakly screened energy of charging a sheet in vacuum. Of the band gaps, only the screened hybrid's and G₀W₀'s have that energy too, so a level just beyond another method's edge (a negative depth) can be inside a free sheet's gap. The screened hybrid's depths can be a few tenths of an eV too large, as its gap is mostly wider than G₀W₀'s and lacks spin–orbit coupling. A substrate or a dielectric would narrow the gap, and make donors and acceptors shallower. A carrier spreads over the cell if its mean weight on the outer half of the atoms is over 60% of that on all. A charge that is only such a carrier isn't counted, and a method that doesn't hold a charge has no value for its levels. A defect that is positive at mid-gap acts as a donor, and one that is negative as an acceptor, while a neutral one may still be a deep trap. There two charges are given where a level lies within 0.1 eV, and a neutral defect's spread carrier counts as given up. The screening length is 2π times the in-plane polarisability. One-electron levels are Kohn–Sham eigenvalues above that method's valence band, aligned by the far atoms with no charge correction. They're among the ten bands on either side of the last filled one, less those that spread over the cell. Without spin or spin–orbit coupling each holds two electrons. HSE06's solid reservoirs have r²SCAN+rVV10's cells, which are scaled to its own minimum unless they hold layers, chains or molecules. In a limit that is rich in one of the host's elements, the monolayer sets the other's, and no further compound is considered. A method in which the monolayer is unstable against its elements has no such limits. Heights count from the bent sheet, and nearest atoms are in Å from the defect's middle, with z along the normal. Moments are Hirshfeld's. A small v is a vacancy.", "notes": ["In HSE06 and r²SCAN+rVV10 neutral Ti_ad is metastable, since the same atoms are lower as another defect, which is described at the end. No barrier between them was calculated, and no other neutral value is of that form.", "Ti_ad(+1) has another spin within 0.05 eV in HSE06, so its spin is undecided.", "Ti_ad(0) has a spin that may depend on the cell and its k-point, since carriers spread over the cell.", "In HSE06 the level to the charge -1 lies well inside the conduction band, and isn't listed.", "In HSE06 the level to the charge -2 lies well inside the conduction band, and isn't listed.", "In HSE06 the charge +2 is stable over less than 0.15 eV, which is within the method's error."], "host_values": {"lattice_constants_Å": {"HSE06": [3.276], "r²SCAN+rVV10": [3.299], "rev-vdW-DF2": [3.297]}, "bonds_in_HSE06_Å": {"Mo–S": [2.42]}, "band_gap_eV": {"HSE06": 1.29, "screened hybrid": 1.76, "r²SCAN+rVV10": 0.88, "rev-vdW-DF2": 0.9, "r²SCAN+rVV10 with spin–orbit coupling": 0.88}, "valence_band_from_the_vacuum_eV": {"HSE06": -6.16, "screened hybrid": -6.36, "r²SCAN+rVV10": -5.9, "rev-vdW-DF2": -5.94, "r²SCAN+rVV10 with spin–orbit coupling": -5.9}, "static_screening_length_in_r²SCAN+rVV10_Å": 46.4, "formation_energy_eV_per_formula_unit": {"HSE06": -2.77, "r²SCAN+rVV10": -2.63, "rev-vdW-DF2": -2.54}}, "formation_energy_when_neutral_eV": {"caution": "Some of these results are doubtful; see the notes after them.", "from hcp Ti": {"HSE06": 1.4, "r²SCAN+rVV10": 1.72, "rev-vdW-DF2": 2.26}, "notes_on_the_results": {"caution": ["A carrier spreads over the cell, so this value depends on the cell's size. In r²SCAN+rVV10 it moves by +0.31 eV from Γ to the zone's boundary. At the charge 0 the same atoms were 0.1 eV lower as another defect, in HSE06, which isn't counted."]}}, "energy_released_as_the_free_neutral_atom_joins_the_sheet_eV": {"HSE06": 2.69, "r²SCAN+rVV10": 3.16, "rev-vdW-DF2": 3.14}, "charge_with_the_Fermi_level_at_mid_gap": {"HSE06": "+1", "screened hybrid": "+1", "r²SCAN+rVV10": "+1", "rev-vdW-DF2": "+1"}, "charges_stable_within_the_gap": {"HSE06": [2, 1, 0], "screened hybrid": [2, 1, 0]}, "charge_transition_levels": [{"transition": "(+2/+1)", "from_the_vacuum_eV": {"HSE06": -6.09, "screened hybrid": -6.09, "r²SCAN+rVV10": -6.19, "rev-vdW-DF2": -6.28, "r²SCAN+rVV10 with spin–orbit coupling": -6.19}, "above_the_valence_band_eV": {"HSE06": 0.07, "screened hybrid": 0.28, "r²SCAN+rVV10": -0.29, "rev-vdW-DF2": -0.34, "r²SCAN+rVV10 with spin–orbit coupling": -0.29}, "below_the_conduction_band_eV": {"HSE06": 1.22, "screened hybrid": 1.48, "r²SCAN+rVV10": 1.17, "rev-vdW-DF2": 1.24, "r²SCAN+rVV10 with spin–orbit coupling": 1.17}}, {"transition": "(+1/0)", "caution": "Some of these results are doubtful; see the notes after them.", "from_the_vacuum_eV": {"HSE06": -5.37, "screened hybrid": -5.32, "r²SCAN+rVV10": -5.43, "rev-vdW-DF2": -5.41, "r²SCAN+rVV10 with spin–orbit coupling": -5.43}, "above_the_valence_band_eV": {"HSE06": 0.79, "screened hybrid": 1.04, "r²SCAN+rVV10": 0.47, "rev-vdW-DF2": 0.53, "r²SCAN+rVV10 with spin–orbit coupling": 0.46}, "below_the_conduction_band_eV": {"HSE06": 0.5, "screened hybrid": 0.71, "r²SCAN+rVV10": 0.41, "rev-vdW-DF2": 0.37, "r²SCAN+rVV10 with spin–orbit coupling": 0.41}, "notes_on_the_results": {"caution": ["A carrier spreads over the cell, so this is a shallow, band-like level whose depth is mostly set by the cell's size, above all in the screened hybrid. In r²SCAN+rVV10 it moves by +0.25 eV from Γ to the zone's boundary. At the charge 0 the same atoms were 0.1 eV lower as another defect, in HSE06, which isn't counted."]}}], "agreement_of_the_methods": "HSE06, r²SCAN+rVV10 and rev-vdW-DF2 agree on the sign of the formation energy from the elements, and span 0.86 eV, or 38% of the largest. HSE06, screened hybrid, r²SCAN+rVV10 and rev-vdW-DF2 agree on its charge at mid-gap. From the vacuum, the 4 functionals' (+2/+1) levels span 0.19 eV, or 15% of HSE06's gap. From the vacuum, the 4 functionals' (+1/0) levels span 0.11 eV, or 9% of HSE06's gap.", "states": [{"charge": 2, "method": "HSE06", "net_spin_μB": 2, "structure": "One Ti lies 1.52 Å beyond the sheet's outer plane of atoms, in line with a site of Mo along the normal, with 3 S at 2.45 Å and 1 Mo at 3.04 Å.", "largest_moments_μB": ["Ti 1.82"], "Bader_charges_e": ["Ti +1.43"], "one_electron_levels_in_the_gap_eV": {"HSE06": ["1.14: up, empty, 78% on Mo, 19% on S"], "r²SCAN+rVV10 with spin–orbit coupling": ["0.68: empty", "0.72: empty", "0.86: empty"]}, "charge_correction_eV": 3.32, "nearest_atoms": ["Ti 0.00 0.00 3.06", "S 0.00 1.91 1.53", "S 1.66 -0.96 1.53", "S -1.66 -0.96 1.53", "Mo 0.00 0.00 0.02"], "next_states_found": [{"higher_by_eV": {"HSE06": 0.42}, "net_spin_μB": 2, "structure": "One Ti lies 1.14 Å beyond the sheet's outer plane of atoms, in a hollow, with 3 S at 2.32 Å and 3 Mo at 3.23 Å."}]}, {"charge": 1, "method": "HSE06", "net_spin_μB": 3, "structure": "One Ti lies 1.47 Å beyond the sheet's outer plane of atoms, in line with a site of Mo along the normal, with 3 S at 2.44 Å and 1 Mo at 2.97 Å.", "largest_moments_μB": ["Ti 1.84", "Mo 0.27", "Mo 0.08", "Mo 0.08", "Mo 0.08", "Mo 0.05", "Mo 0.05"], "Bader_charges_e": ["Ti +1.39"], "one_electron_levels_in_the_gap_eV": {"HSE06": ["0.86: up, filled, 76% on Mo, 20% on S"], "r²SCAN+rVV10 with spin–orbit coupling": ["0.63: filled"]}, "charge_correction_eV": 0.97, "nearest_atoms": ["Ti 0.00 0.00 3.00", "S 0.00 1.93 1.51", "S 1.67 -0.97 1.51", "S -1.67 -0.97 1.51", "Mo 0.00 0.00 0.03"], "next_states_found": [{"higher_by_eV": {"HSE06": 0.02}, "net_spin_μB": 1, "structure": "One Ti lies 1.47 Å beyond the sheet's outer plane of atoms, in line with a site of Mo along the normal, with 3 S at 2.44 Å and 1 Mo at 2.99 Å. Its moments are opposed (a broken-symmetry state), so this isn't a true gap between multiplets."}, {"higher_by_eV": {"HSE06": 0.28}, "net_spin_μB": 3, "structure": "One Ti lies 1.08 Å beyond the sheet's outer plane of atoms, in a hollow, with 3 S at 2.29 Å and 3 Mo at 3.18 Å."}]}, {"charge": 0, "method": "HSE06", "net_spin_μB": 4, "structure": "One Ti lies 1.44 Å beyond the sheet's outer plane of atoms, in line with a site of Mo along the normal, with 3 S at 2.43 Å and 1 Mo at 2.94 Å.", "largest_moments_μB": ["Ti 1.84", "Mo 0.18", "Mo 0.16", "Mo 0.16", "Mo 0.15", "Mo 0.15", "Mo 0.15"], "Bader_charges_e": ["Ti +1.36"], "electrons_spread_over_the_cell": 1, "one_electron_levels_in_the_gap_eV": {"HSE06": ["0.84: up, filled, 75% on Mo, 21% on S"], "r²SCAN+rVV10 with spin–orbit coupling": ["0.62: filled"]}, "nearest_atoms": ["Ti 0.00 0.00 2.96", "S 0.00 1.93 1.50", "S 1.68 -0.97 1.50", "S -1.68 -0.97 1.50", "Mo 0.00 0.00 0.02"], "next_states_found": [{"higher_by_eV": {"HSE06": 0.3}, "net_spin_μB": 4, "structure": "One Ti lies 1.04 Å beyond the sheet's outer plane of atoms, in a hollow, with 3 S at 2.28 Å and 3 Mo at 3.16 Å."}, {"higher_by_eV": {"HSE06": 0.37}, "net_spin_μB": 0, "structure": "One Ti lies 0.24 Å beyond the sheet's outer plane of atoms, with 3 S at 2.29 (×2) and 2.37 Å and 3 Mo at 2.31 and 3.41 (×2) Å. Of the host's atoms, these have drawn apart: Mo–S from 2.42 to 3.47 Å (×2)."}]}], "lowest_neutral_shapes_of_the_search": [{"method": "r²SCAN+rVV10, roughly, in the small cell", "above_the_lowest_eV": 0.0, "net_spin_μB": 0, "structure": "One Ti lies 0.25 Å beyond the sheet's outer plane of atoms, in a hollow, with 3 S at 2.28 (×2) and 2.37 Å and 3 Mo at 2.33 and 3.42 (×2) Å. Of the host's atoms, these have drawn apart: Mo–S from 2.44 to 3.49 Å and Mo–S from 2.44 to 3.50 Å."}, {"method": "r²SCAN+rVV10, roughly, in the small cell", "above_the_lowest_eV": 0.06, "net_spin_μB": 4, "structure": "One Ti lies 1.02 Å beyond the sheet's outer plane of atoms, in a hollow, with 3 S at 2.28 Å and 3 Mo at 3.16 Å."}, {"method": "r²SCAN+rVV10, roughly, in the small cell", "above_the_lowest_eV": 0.09, "net_spin_μB": 4, "structure": "One Ti lies 1.39 Å beyond the sheet's outer plane of atoms, in line with a site of Mo along the normal, with 3 S at 2.36 and 2.40 (×2) Å and 1 Mo at 2.94 Å."}, {"method": "r²SCAN+rVV10, roughly, in the small cell", "above_the_lowest_eV": 0.12, "net_spin_μB": 2, "structure": "One Ti lies 0.82 Å beyond the sheet's outer plane of atoms, in a hollow, with 3 S at 2.23 and 2.34 (×2) Å and 1 Mo at 2.55 Å. Of the host's atoms, these have drawn apart: Mo–S from 2.44 to 3.48 Å."}], "the_same_neutral_atoms_as_another_defect": {"lower_by_eV": {"HSE06": 0.05, "r²SCAN+rVV10": 0.28}, "method": "HSE06", "net_spin_μB": 0, "structure": "One S lies 1.22 Å outwards and 0.95 Å sideways from a site of S, with 1 Ti at 2.13 Å and 1 Mo at 2.67 Å. From it, that site's other neighbours are 2 Mo at 3.88 Å. One Ti lies 0.39 Å outwards and 1.00 Å sideways from a site of S, with 3 S at 2.13 and 2.50 (×2) Å and 4 Mo at 2.64 (×2), 3.32 and 3.41 Å."}, "run_times": ["r²SCAN+rVV10 single point in our DFT code (48 atoms): 20 s on 4 vCPUs (AMD EPYC).", "r²SCAN+rVV10 rough relaxations of the search, up to eight in turn, in our DFT code, 23 runs (49 atoms): 129 to 3,904 s each on 4 vCPUs (AMD EPYC, AMD EPYC 9755, Intel Xeon).", "relaxations with a learned potential, and not DFT (49 atoms): 12 s on one shared H100.", "relaxations with the learned potential PET-MAD, and not DFT (49 atoms): 112 s on 16 vCPUs (AMD EPYC).", "r²SCAN+rVV10 single point in our DFT code, 7 runs (108 to 109 atoms): 23 to 176 s each on 16 vCPUs (AMD EPYC, AMD EPYC 9755, Intel Xeon).", "r²SCAN+rVV10 relaxation in our DFT code, 25 runs (109 atoms): 86 to 739 s each on 16 vCPUs (AMD EPYC, AMD EPYC 9755, Intel Xeon, Intel Xeon 6975P-C).", "HSE06 single point in our DFT code (108 atoms): 11 s on one H200.", "HSE06 relaxation in our DFT code, 16 runs (109 atoms): 12 to 51 s each on one H100.", "r²SCAN+rVV10 search for a lower electronic state in our DFT code, 9 runs (109 atoms): 228 to 1,367 s each on 16 vCPUs (AMD EPYC, AMD EPYC 9755, Intel Xeon 6975P-C, Intel Xeon Platinum 8488C).", "HSE06 search for a lower electronic state in our DFT code, 6 runs (109 atoms): 30 to 178 s each on one H100.", "screened hybrid single point in our DFT code (108 atoms): 22 s on one H200.", "screened hybrid single point with a search for a lower electronic state in our DFT code, 5 runs (109 atoms): 73 to 113 s each on one H100.", "rev-vdW-DF2 single point in our DFT code (108 atoms): 31 s on 16 vCPUs (AMD EPYC).", "rev-vdW-DF2 relaxation with a search for a lower electronic state in our DFT code, 5 runs (109 atoms): 75 to 311 s each on 16 vCPUs (AMD EPYC, AMD EPYC 9755, Intel Xeon 6975P-C, Intel Xeon Platinum 8488C).", "r²SCAN+rVV10 spin–orbit single point in our DFT code (108 atoms): 16 s on one H200.", "r²SCAN+rVV10 spin–orbit single point with a search for a lower electronic state in our DFT code, 5 runs (109 atoms): 18 to 38 s each on one H100."]}